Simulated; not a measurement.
{"formula": "LiYMo3O8", "space_group": "P3m1", "property": "electric field gradients and quadrupole couplings", "method": {"name": "r²SCAN+U (U = 2.7 eV on Mo)", "program": "our DFT code", "known_error": "In our tests on 74 crystals, none a known magnet or with a U, 83 quadrupole couplings lay typically 10% from the measured ones, but small ones can be far off, and in four salts with nearly degenerate d orbitals Fe's Mössbauer splittings were mostly 1.6 to 3 times too large."}, "notes": ["The gradients are for atoms at rest. Vzz is the tensor's principal value of largest size. A coupling is the size of eQVzz/h, for the isotope's tabulated quadrupole moment Q (Stone, IAEA, INDC(NDS)-0833, 2021). A site's number counts its element's sites in the structure's order.", "The remaining notes are on the crystal's structure and ground state.", "In r²SCAN+U, our DFT code puts Mo₂O₃, of which our lists have no measured sample, 0.2 eV per Mo below a mixture of Mo and MoO₂, with the metal at its fitted energy. VASP, whose U acts on other orbitals, puts it 0.1 eV above. So the energy of a reaction in which trivalent Mo changes its valence is unsure by a few tenths of an eV per Mo, which can bear on the energy above the hull.", "The gap in r²SCAN+U may be too narrow, but a U on Mo or W can also open a gap in a crystal that is really a metal.", "r²SCAN+U can choose the wrong magnetic order, or give one to a crystal that really has none."], "caution": "Some of these results are doubtful; see the notes after them.", "values": {"sites": {"Li": {"Vzz_1e21_V_per_m2": -0.12, "asymmetry": 0.05, "Vzz_axis": "along c (towards a neighbouring O)", "isotope": "7Li", "quadrupole_coupling_size_MHz": 0.116, "highest_NQR_line_MHz": 0.058}, "Y": {"Vzz_1e21_V_per_m2": -2.75, "asymmetry": 0.51}, "Mo": {"Vzz_1e21_V_per_m2": -14.8, "asymmetry": 0.24, "isotope": "95Mo", "quadrupole_coupling_size_MHz": 7.88, "highest_NQR_line_MHz": 2.34}, "O1": {"Vzz_1e21_V_per_m2": -3.0, "asymmetry": 0.04, "isotope": "17O", "quadrupole_coupling_size_MHz": 1.85, "highest_NQR_line_MHz": 0.556}, "O2": {"Vzz_1e21_V_per_m2": -1.81, "asymmetry": 0.14, "isotope": "17O", "quadrupole_coupling_size_MHz": 1.12, "highest_NQR_line_MHz": 0.336}, "O3": {"Vzz_1e21_V_per_m2": -1.81, "asymmetry": 1.0, "isotope": "17O", "quadrupole_coupling_size_MHz": 1.12, "highest_NQR_line_MHz": 0.297}, "O4": {"Vzz_1e21_V_per_m2": 1.18, "asymmetry": 0.07, "isotope": "17O", "quadrupole_coupling_size_MHz": 0.733, "highest_NQR_line_MHz": 0.22}}}, "structure": {"cell": {"a": 6.094, "c": 4.976}, "sites": [["Li", "1a", 0, 0, 0], ["Y", "1b", "1/3", "2/3", 0.0587], ["Mo", "3d", 0.829, 0.171, 0.563], ["O", "1a", 0, 0, 0.3525], ["O", "1c", "2/3", "1/3", 0.7939], ["O", "3d", 0.1529, 0.8471, 0.7958], ["O", "3d", 0.5035, 0.4965, 0.3552]], "relaxed_in": "r²SCAN+U (U = 2.7 eV on Mo)", "starting_structure": "a calculated one from the Materials Project"}, "ground_state": {"method": "r²SCAN+U", "program": "our DFT code", "energy_above_hull_meV_per_atom": 83, "magnetic_order": "antiferromagnetic", "kind_of_order_is_decided_in_this_method": false}, "notes_on_the_results": {"notes": ["The gradients are those of the magnetic state, whose order, uneven filling of the orbitals or slight distortion can give a site a gradient or an asymmetry that the structure's symmetry forbids. Where it makes a site's atoms differ, the largest is given. Vzz runs from −1.81 to +1.47 at O3 and from −0.74 to +1.18 at O4. An NQR line leaves out the hyperfine field of that order, which would split it.", "Where the asymmetry is near 1, Vzz's sign and axis say little.", "The remaining notes are on the crystal's structure and ground state.", "Started from a learned potential's guess instead, DFT relaxes the crystal into another form, with space group P3m1 and 11.54 Å³ per atom, which is 3 meV per atom lower.", "In its magnetic order, a distortion strains the crystal by up to 0.9% and shifts atoms by up to 0.06 Å, which is averaged out in the structure that is given.", "The electrons with a U may settle in several states, and this is the lowest that a search found in this cell.", "A U works against bonds between atoms of Mo or W, and favours moments in their place: in our tests with r²SCAN, it removed the pairs of MoO₂'s measured structure, and took the real La₂Mo₂O₇ from 9 to 67 meV per atom above the hull. Here such atoms have moments and lie near enough to bond, so those moments, the structure and any gap may be false, and the crystal may seem more stable than it is."]}, "run_times": {"this_property": ["Our DFT code, r²SCAN+U single point with electric field gradients (26 atoms, 120 k-points, spin-polarised): 1.8 min on 16 vCPUs (AMD EPYC)."]}}